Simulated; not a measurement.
{"formula": "Hg3CdS4", "space_group": "Pmn2_1", "property": "point defect", "of": {"defect": "interstitial H"}, "method": {"name": "DD-RSH-CAM supercell at one k-point, with the atoms held where r²SCAN+rVV10 left them after a search in PBEsol, and corrected for its size", "program": "VASP 6.6.1, with our DFT code for the band gap and the permittivities, and pydefect 0.10.1 for the correction", "known_error": "Hydrogen's levels were 0.13 eV from measured ones on average in eight semiconductors."}, "notes": ["Charges from +1 to −1 were calculated, in a supercell of 48 atoms whose images lie 9.9 Å apart. There, at one mean-value k-point, away from Γ, VASP relaxed twelve defect structures with PBEsol, and then, with r²SCAN+rVV10, the best at each charge that the defect held. A relaxation stops, often at its first step in the second functional, once it is predicted to gain under 4 meV more in the first or 8 meV in the second, and that gain is counted. One that runs out of steps may have up to 50 meV left. The size correction (after Kumagai and Oba) uses a static permittivity of 15.6 to 16.8 by axis, from our DFT code's perturbation theory with r²SCAN. That functional gives this crystal a direct gap of only 0.31 eV, so the permittivity is a rough one, from a coarse k-mesh that avoids the points of high symmetry.", "A shallow level's depth isn't the hybrid's own, since the model takes its mass and permittivity from the study in r²SCAN."], "caution": "Some of these results are doubtful; see the notes after them.", "structure": {"cell": {"a": 8.323, "b": 7.209, "c": 6.791}, "sites": [["Hg", "2a", 0, 0.1672, 0], ["Hg", "4b", 0.2497, 0.3333, 0.4999], ["Cd", "2a", 0, 0.8327, 0.4997], ["S", "2a", 0, 0.1641, 0.6231], ["S", "2a", 0, 0.8332, 0.1262], ["S", "4b", 0.2486, 0.6673, 0.6229]], "relaxed_in": "r²SCAN+rVV10", "starting_structure": "a calculated one from the Alexandria database"}, "values": {"host_band_gap_eV": 1.12, "stable_charges": [1, 0], "transition_levels": [{"charges": "+1/0", "above_valence_band_eV": 1.12, "below_conduction_band_eV": 0.0, "kind": "shallow donor"}]}, "ground_state": {"method": "r²SCAN+rVV10", "program": "our DFT code", "energy_above_hull_meV_per_atom": 36, "magnetic_order": "none"}, "notes_on_the_results": {"notes": ["Those differ slightly, which adds to the error of any difference between the runs, and can by itself fail a check.", "VASP then ran DD-RSH-CAM on two of the defect's structures and on the perfect cell, with the atoms held. Those are the states that were stable in r²SCAN or might become so, and the hybrid hasn't tested any other charge. The valence-band top is the perfect cell's highest level, moved by r²SCAN's step from its k-point to the true top, and the gap of 1.1 eV is DD-RSH-CAM's by our DFT code. These values leave out spin–orbit coupling, which narrows the ground state's gap by 0.04 eV. DD-RSH-CAM's share of exact exchange falls from 100% at short range to 12% at long range, which is the inverse of the crystal's electronic permittivity, and is half way between at 0.4 Å.", "As the Fermi level rises through the gap, the defect's charge goes from +1 to 0. (+1/0) is shallow: no deeper state of its electron was found, and a hydrogen-like model with a calculated band mass of 0.076 free-electron masses binds it by under 0.01 eV. No negative state was found to be stable in the gap.", "Counting from the valence-band top, the study from r²SCAN+rVV10's energies, in HSE06's gap of 0.9 eV, has (+1/0) shallow, under 0.01 eV from the conduction-band bottom by a hydrogen-like model.", "At a charge of +1, it has 1 S at 1.36 Å.", "In DD-RSH-CAM some of the charge is in a band at a charge of 0, so that state is left out.", "These further numbers aren't settled. A state at a charge of 0 isn't counted, since some of the charge is in a band. If it is counted, then by DD-RSH-CAM's own states, at +1 and 0, (+1/0) lies 1.18 eV inside the conduction band. The energy of so spread an electron depends on the cell. At its one k-point, the perfect crystal's lowest empty level lies 1.46 eV above the conduction-band bottom, and the electron gains up to 0.20 eV by exchange with itself.", "Only its likeliest places were calculated, so a lower one may have been missed. With so narrow a gap in r²SCAN the bands are far from parabolic, so the band mass is rough, and so is a shallow level's depth. Only the nearest neighbours are listed, so longer bonds may be left out.", "Another form of this crystal is 1 meV per atom lower, so this one may be unstable to a distortion that this supercell can't hold.", "The remaining notes are on the crystal's structure and ground state.", "In r²SCAN+rVV10, a gap as narrow as this crystal's is often half the real one, or less."]}, "run_times": {"this_property": ["Our DFT code, r²SCAN DFPT permittivity and Born charges with their ground state (16 atoms, 96 k-points, further k-points of its own for the field's response): 3.8 min on 16 vCPUs (AMD EPYC).", "Our DFT code, RPA@r²SCAN dielectric matrix at one q-point with its ground state (16 atoms, 2 k-points, 1,700 empty bands, 150 eV screening cutoff): 59 s on 16 vCPUs (AMD EPYC).", "Our DFT code, DD-RSH-CAM single point (16 atoms, 54 k-points): 3.3 min on 32 vCPUs (AMD EPYC).", "Our DFT code, r²SCAN single point, 2 runs (16 atoms): 17 s (24 k-points) and 50 s (96 k-points) on 4 vCPUs (AMD EPYC).", "Our DFT code, r²SCAN single point with band energies (16 atoms, 72 k-points, bands at 93 k-points): 28 s on 16 vCPUs (AMD EPYC).", "Our DFT code, r²SCAN single point with band energies (16 atoms, 72 k-points, bands at 4 k-points): 35 s on 4 vCPUs (AMD EPYC).", "Our DFT code, HSE06 single point (16 atoms, 54 k-points): 2.0 min on 32 vCPUs (AMD EPYC).", "Our DFT code, r²SCAN single point with band energies (16 atoms, 54 k-points, bands at 4 k-points): 30 s on 4 vCPUs (AMD EPYC).", "Our DFT code, r²SCAN DFPT permittivity and Born charges with their ground state (16 atoms, 24 k-points): 4.3 min on 16 vCPUs (AMD EPYC).", "Our DFT code, r²SCAN DFPT Γ-point phonons with their ground state (16 atoms, 24 k-points): 37 min on 16 vCPUs (AMD EPYC).", "pydefect, finite-size charge corrections, 13 runs: 2 to 3 s each on 4 vCPUs, summing to 27 s.", "Its runs, timed or not, include those on the perfect crystal, and the semilocal search for the defect's structures."]}}